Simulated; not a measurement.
{"formula": "CuCrO4", "space_group": "C2/c", "property": "magnetic ground state among collinear orders", "method": {"name": "r²SCAN", "program": "dft", "known_error": "On insulators without a U in our tests, it told rightly whether a magnet has a net moment or is an antiferromagnet in 124 of 135, missed measured ordered moments by 0.4 μB on average, and gave an order to 9 of 22 that really have none. Its competing phases and elements may have used any of our builds. Put on one zero, their energies agreed within 0.13 meV per atom in nine of ten, but about one magnetic run in fifty ended in another state."}, "notes": ["The moments are spins alone, and a site's is that within a sphere whose radius is about 0.4 of its atom's shortest bond.", "A label such as O2 counts that element's sites, in the structure's order."], "caution": "Some of these results are doubtful; see the notes after them.", "structure": {"cell": {"a": 8.544, "b": 4.722, "c": 8.626, "beta": 90.81}, "sites": [["Cu", "4c", 0.25, 0.25, 0], ["Cr", "4e", 0, 0.0272, 0.25], ["O", "8f", 0.0586, 0.2286, 0.1063], ["O", "8f", 0.1454, 0.174, 0.8109]], "relaxed_in": "r²SCAN", "starting_structure": "a calculated one from the Open Quantum Materials Database"}, "values": {"magnetic_order": "antiferromagnetic", "kind_of_order_is_decided_in_this_method": true, "net_moment_μB_per_formula_unit": 0.0, "site_moments_μB": {"Cu": [0.61, -0.61], "O2": [0.08, -0.08]}, "list_of_orders": [{"order": "the ground state's order (spins opposed in none of the Cu–Cu pairs at 4.65 Å, all at 4.89 Å, none at 4.92 Å and all at 6.08 Å)", "energy_meV_per_magnetic_atom": -0.6}, {"order": "spins opposed in all of the Cu–Cu pairs at 4.65 Å, half at 4.89 Å, half at 4.92 Å and half at 6.08 Å", "energy_meV_per_magnetic_atom": -0.4}, {"order": "spins opposed in none of the Cu–Cu pairs at 4.65 Å, all at 4.89 Å, half at 4.92 Å and half at 6.08 Å", "energy_meV_per_magnetic_atom": -0.4}, {"order": "spins opposed in all of the Cu–Cu pairs at 4.65 Å, half at 4.89 Å, half at 4.92 Å and all at 6.08 Å", "energy_meV_per_magnetic_atom": -0.3}, {"order": "parallel spins", "energy_meV_per_magnetic_atom": 0}]}, "ground_state": {"method": "r²SCAN", "program": "dft", "energy_above_hull_meV_per_atom": 51}, "notes_on_the_results": {"notes": ["By their coarse meshes of k-points, the list's energies can be several meV off.", "The crystal's relaxation moved far from the starting structure.", "The crystal lies 51 meV per atom above another structure of this formula, one from our own calculations in space group C2/c too but with its atoms arranged differently.", "Another structure of this formula, one from the Materials Project in space group Cmcm, lies 39 meV per atom below the crystal.", "Spins are parallel out to 4.72 Å, and opposed in all of the Cu–Cu pairs at 4.88 Å and in none at 4.92 Å. The spins form alternating (100) layers, 4.3 Å apart.", "This is the lowest state found from 15 collinear starts. The list's distances and energies, per Cu, are from rougher runs with fewer k-points, on the structure relaxed from parallel spins. With the two compared states relaxed and with the full k-points, this state lies 2.0 meV per Cu below parallel spins. The list leaves out further states, from −0.1 up.", "Without a U, the gap in r²SCAN of a compound with moments on an open d shell can be several times too narrow."]}}